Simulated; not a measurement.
{"formula": "In4Sn4Bi", "space_group": "I4/mmm", "property": "relaxed structure and formation energy", "method": {"name": "r²SCAN", "program": "dft", "known_error": "On alloys and other crystals with few anions or none in our tests, it missed measured formation enthalpies by 0.05 eV per atom and volumes by 1.5% on average. Its competing phases and elements may have used any of our builds. Put on one zero, their energies agreed within 0.13 meV per atom in nine of ten, but about one magnetic run in fifty ended in another state."}, "notes": ["The hull is built from a list of measured and predicted phases of these elements, in the same method. Most of those were relaxed by a learned potential and then loosely by DFT, which in a few left the potential's cell as it was.", "Without spin–orbit coupling, which lowers free atoms of Tl, Pb, Bi and Po, the cohesive energy is too high.", "The states at the Fermi level are averaged over about 0.1 eV.", "The formation energy is relative to tetragonal In, grey Sn and rhombohedral Bi.", "Our list of phases has no other structure of this formula, so none was compared.", "r²SCAN puts grey tin, the reference for Sn, about 0.1 eV per atom too far below white tin, the metal (against the real difference in Mehl et al., arXiv:2010.07168). So a metal's formation energy can be about 0.1 eV too high for each Sn atom, as our fit to measured intermetallics also finds, with a wide scatter. That changes its energy above the hull only where elemental Sn is a competing phase."], "structure": {"cell": {"a": 9.958, "c": 5.001}, "sites": [["In", "8i", 0.3362, 0, 0], ["Sn", "8h", 0.3314, 0.3314, 0], ["Bi", "2a", 0, 0, 0]], "relaxed_in": "r²SCAN", "before_relaxation": {"source": "a calculated one from the Alexandria database", "space_group": "I4/mmm", "cell": {"a": 10.132, "c": 4.947}, "sites": [["In", "8i", 0.3367, 0, 0], ["Sn", "8h", 0.3319, 0.3319, 0], ["Bi", "2a", 0, 0, 0]]}}, "values": {"formation_energy_eV_per_atom": 0.128, "energy_above_hull_meV_per_atom": 154, "cohesive_energy_eV_per_atom": 2.64, "band_gap_eV": 0.0, "states_at_fermi_level_per_eV_per_atom": 0.46, "unenhanced_sommerfeld_coefficient_mJ_per_K2_per_mol_of_atoms": 1.08, "density_g_per_cm3": 7.65, "volume_Å3_per_atom": 27.55, "magnetic_order": "none", "formation_energy_with_spin_orbit_eV_per_atom": 0.133, "band_gap_with_spin_orbit_eV": 0.0, "states_at_fermi_level_with_spin_orbit_per_eV_per_atom": 0.46, "dimensions_of_bonding": 3, "is_polar": false, "nearest_neighbours_Å": {"In–In": 3.26, "In–Sn": 3.3, "In–Bi": 3.35}, "neighbours": {"In": "5 In (1 at 3.26 and 4 at 3.40 Å), 6 Sn (2 at 3.30 and 4 at 3.44 Å) and 1 Bi at 3.35 Å [cuboctahedron]", "Sn": "6 In (2 at 3.30 and 4 at 3.44 Å), 4 Sn (2 at 3.36 and 2 at 3.39 Å) and 2 Bi at 3.45 Å [cuboctahedron]", "Bi": "4 In at 3.35 Å and 8 Sn at 3.45 Å [cuboctahedron]"}, "lowest_mixture_of_other_formulas": [{"formula": "Sn", "share_of_atoms": 0.444}, {"formula": "In", "space_group": "Cmce", "share_of_atoms": 0.333, "formation_energy_eV_per_atom": -0.019, "lies_below_the_elements_reference": true, "structure_is_by_analogy": true}, {"formula": "InBi", "space_group": "F-43m", "share_of_atoms": 0.222, "formation_energy_eV_per_atom": -0.087, "structure_is_from": "the Materials Project"}], "energy_above_that_mixture_meV_per_atom": 154}, "notes_on_the_results": {"notes": ["DFT reaches this structure both by itself and after a learned potential has taken the relaxation's first steps. No distortion of lower symmetry was looked for, except any that an order of spins or orbitals brings, so the crystal may be unstable against one.", "The values with spin–orbit coupling rest on a further run, with no atom moved. All the others leave it out. The coupling's change in the states at the Fermi level is only rough, above all near a band's edge, since its tetrahedra aren't corrected for the bands' curvature.", "The InBi in the mixture lies 63 meV per atom below a measured form, which is in space group P4/nmm (COD 9008957).", "No moments survive from a start with parallel spins."]}, "run_times": {"relaxation_and_ground_state": ["The learned potential PET-MAD, first guess at the structure, which DFT may not use (9 atoms): 10 s on 4 vCPUs (AMD EPYC).", "r²SCAN single point, 4 runs (9 atoms): from 9 s (160 k-points, light settings) to 14 s (160 k-points, spin-polarised, light settings) on 4 vCPUs (AMD EPYC), summing to 48 s.", "r²SCAN relaxation, 3 runs (9 atoms): from 13 s (81 k-points, 4 steps) to 39 s (160 k-points, 9 steps) on 4 vCPUs (AMD EPYC), summing to 80 s.", "r²SCAN relaxation (9 atoms, 360 k-points, 10 steps): 21 s on 16 vCPUs (AMD EPYC).", "r²SCAN single point with band energies (9 atoms, 180 k-points, bands at 129 k-points): 8 s on 16 vCPUs (AMD EPYC).", "r²SCAN single point with density of states (9 atoms, 81 k-points, 648-point k-mesh for the density of states): 21 s on 4 vCPUs (AMD EPYC).", "r²SCAN+SOC single point with density of states (9 atoms, 81 k-points, 648-point k-mesh for the density of states): 19 s on 16 vCPUs (AMD EPYC).", "Together these used 23 vCPU-minutes."]}}